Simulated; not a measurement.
{"formula": "La2FeCoSi2", "space_group": "P-4m2", "property": "Bader charges", "method": {"name": "r²SCAN, with Bader's analysis of the density", "program": "our DFT code", "known_error": "In our tests on over 100 crystals, our DFT code's and VASP's mean charges of an element differed by 0.01 e in the median, and by about 0.3 e at most, in perchlorates, where our DFT code's match a calculation with all the electrons."}, "notes": ["A Bader charge is not an oxidation state: in a salt it's usually smaller, and in an alloy it also counts how the atoms share the space.", "Our own script averages the atoms' charges, and gives any maximum of the density on a bond between two like atoms of a non-metal or metalloid to those atoms.", "Electrons between the atoms, as in an electride, count as an atom's unless the density has a maximum there.", "The remaining notes are on the crystal's structure and ground state.", "r²SCAN puts the magnetic metals Cr, Fe and Co too low in energy beside many of their compounds, so one that has been made can seem unstable, most of all where that element is among its competing phases.", "r²SCAN can give a metal moments that are too large, or that the real one lacks, and can choose the wrong order."], "values": {"mean_charges_e": {"La": 1.19, "Fe": -0.37, "Co": -0.53, "Si": -0.74}, "mean_basin_volumes_Å3": {"La": 25.9, "Fe": 13.5, "Co": 13.7, "Si": 21.1}}, "structure": {"cell": {"a": 4.076, "c": 7.288}, "sites": [["La", "2g", 0, 0.5, 0.3077], ["Fe", "1a", 0, 0, 0], ["Co", "1b", 0.5, 0.5, 0], ["Si", "2g", 0, 0.5, 0.8418]], "relaxed_in": "r²SCAN", "starting_structure": "a calculated one from the Open Quantum Materials Database"}, "ground_state": {"method": "r²SCAN", "program": "our DFT code", "energy_above_hull_meV_per_atom": 59, "magnetic_order": "ferrimagnetic", "kind_of_order_is_decided_in_this_method": false}, "run_times": {"this_property": ["Our DFT code, r²SCAN single point with Bader charges (6 atoms, 720 k-points, spin-polarised): 2.0 min on 4 vCPUs (AMD EPYC)."]}}